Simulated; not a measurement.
{"material": "amorphous Nb₀.₈Y₀.₂O₂.₃ on monolayer WSe₂", "family": "amorphous insulators on monolayer channels", "design": {"channel": "WSe2", "host": "Nb", "guest": "Y", "share": 0.2, "nitrogen": 0}, "what": "one periodic stack of amorphous Nb₀.₈Y₀.₂O₂.₃ and monolayer WSe₂, with two interfaces", "formula": "Nb29W12Y7H8O87Se24", "method": "A stack is periodic, with one perfect trigonal prismatic sheet of 12 formula units between the two faces of a film of the insulator. The film was melted and quenched alone by the learned potential PET-MAD, with every mass set to 25 u, and four hydrogens on each face, which extra anions balance (two H₂O in an oxide). Restraints kept it within 21 Å, the anions apart, and each hydrogen on an anion near its face. That potential, with D3's dispersion, laid the sheet on the film and set the stack's height. Then r²SCAN+rVV10 relaxed its atoms for up to about eight steps at Γ, and r²SCAN at one other k-point lined up the sheet and the film's middle by the potentials at their atoms. The insulator's edges are medians over 6 cells of the glass alone, which PET-MAD quenched and r²SCAN relaxed. They are from PBE0 with 1/ε∞ of exact exchange, in one snapshot of PET-MAD's zero-point and 300 K vibrations. The sheet is cut from the 2H crystal, as r²SCAN+rVV10 relaxes that. Its edges are the free sheet's in HSE06, each moved as spin–orbit coupling moves r²SCAN's. The code is our DFT code, but for the crystal, the spin–orbit shifts and the glass's ε∞, which are VASP's.", "check_against_measurements": {"summary": "This method failed its check, against 20 barriers for holes by photoemission on MoS₂ and WS₂ of one or more layers. A change of insulator was 1.31 eV off (root mean square), where 0.5 was allowed and predicting no change gives 1.28. The values were 1.0 eV off, and the worst, one each of TiO₂ and ZnO, 2.5 eV. Three changes of channel on silica were 0.95 eV off, against 0.57. Six conduction edges by internal photoemission were from 0.4 eV too low to 1.4 eV too high. These figures are from before hydrogen was tethered to the anions in the melt. The channel's gap, which the barrier for electrons subtracts, is unchecked, as are the density, the permittivity and the bonds.", "properties": {}}, "caveats": ["The barriers rest on the dipoles of the film's faces, which the potential and the assumed amount of hydrogen set, and the standard errors leave that out. The potential feels no long-range field, and nothing keeps a film unpolarised. So a stack's barriers are for the film's middle, between faces whose own can differ by 2 eV. An insulator that is grown on a sheet may meet it quite differently, and its screening of the sheet's gap isn't included.", "A stack has a gap if r²SCAN gives it over 0.3 eV at its one k-point. The others are averaged in, and the mean is unsound if they are the majority.", "By our own rule, a cell is partly crystallised if its cations' strongest Bragg peak is over half a perfect crystal's. Glassy ones have 0.15 to 0.4 of it, and some lie between.", "The hybrid's gaps of these glasses can miss those of real films by about 2 eV either way. Silica's is 9.9 eV against a measured 8.9 (Afanas'ev and Stesmans, 2000).", "The quick quench leaves defects in some films, such as molecules of water, or silicon with under four anions."], "this_stack": {"electron_barrier_ev": -0.063, "hole_barrier_ev": 3.603, "r2scan_gap_at_one_k_point_ev": 1.471}, "mean_of_all_stacks": {"electron_barrier_ev": -0.048, "hole_barrier_ev": 3.588, "percent_with_a_gap": 100.0}, "partly_crystallised": false, "strongest_bragg_peak_of_the_cations": 0.26, "closest_pair_across_without_hydrogen": {"atoms": "Se–O", "angstrom": 3.08}, "hydrogens_on_no_anion": 0, "oxygens_with_two_or_more_hydrogens": 2, "quench_ps": 14.7, "structure_from_learned_potential": {"lattice_angstrom": [[11.424, 0.0, 0.0], [-5.712, 9.894, 0.0], [0.0, 0.0, 24.466]], "sites_fractional": [["W", 0.1839, 0.6784, 0.0641], ["Se", 0.8517, 0.3463, 0.9953], ["Se", 0.8513, 0.346, 0.1313], ["W", 0.3511, 0.0114, 0.0634], ["Se", 0.0184, 0.6798, 0.9958], ["Se", 0.0174, 0.6792, 0.132], ["W", 0.1843, 0.1794, 0.0631], ["Se", 0.8533, 0.8481, 0.9967], ["Se", 0.8511, 0.8463, 0.1317], ["W", 0.3504, 0.5131, 0.0629], ["Se", 0.0176, 0.1792, 0.9953], ["Se", 0.0186, 0.1798, 0.1316], ["W", 0.5175, 0.8456, 0.0637], ["Se", 0.1837, 0.5126, 0.9953], ["Se", 0.1844, 0.5119, 0.1318], ["W", 0.5176, 0.3465, 0.063], ["Se", 0.185, 0.012, 0.9954], ["Se", 0.186, 0.0138, 0.1311], ["W", 0.6844, 0.6801, 0.0632], ["Se", 0.3508, 0.3459, 0.9949], ["Se", 0.3508, 0.3472, 0.1302], ["W", 0.8515, 0.0139, 0.0639], ["Se", 0.5181, 0.6797, 0.9952], ["Se", 0.5175, 0.6789, 0.1312], ["W", 0.6859, 0.1793, 0.0631], ["Se", 0.35, 0.8437, 0.9962], ["Se", 0.3511, 0.8459, 0.1318], ["W", 0.8519, 0.5131, 0.0634], ["Se", 0.5183, 0.1791, 0.9956], ["Se", 0.519, 0.1792, 0.1301], ["W", 0.0189, 0.8463, 0.064], ["Se", 0.6849, 0.513, 0.9955], ["Se", 0.6843, 0.5139, 0.1303], ["W", 0.0181, 0.346, 0.0634], ["Se", 0.6845, 0.0123, 0.9956], ["Se", 0.6841, 0.0127, 0.1317], ["Nb", 0.6871, 0.4085, 0.401], ["O", 0.0728, 0.9125, 0.6177], ["O", 0.2268, 0.1919, 0.428], ["O", 0.3196, 0.3704, 0.6615], ["Nb", 0.5132, 0.3308, 0.7678], ["O", 0.3774, 0.7127, 0.5965], ["Y", 0.7147, 0.9099, 0.7803], ["O", 0.5915, 0.4475, 0.3433], ["O", 0.8314, 0.6029, 0.3952], ["Nb", 0.6862, 0.6649, 0.6911], ["O", 0.5113, 0.1808, 0.3149], ["Y", 0.2356, 0.1225, 0.6591], ["O", 0.7095, 0.693, 0.7705], ["O", 0.0684, 0.2733, 0.3591], ["O", 0.2783, 0.8993, 0.5424], ["O", 0.3331, 0.5953, 0.701], ["O", 0.2385, 0.7957, 0.8033], ["O", 0.1234, 0.2358, 0.8209], ["O", 0.8237, 0.9557, 0.5893], ["O", 0.1357, 0.6933, 0.7108], ["Nb", 0.904, 0.7724, 0.3632], ["Nb", 0.5225, 0.3515, 0.2716], ["O", 0.4206, 0.9772, 0.8823], ["O", 0.3771, 0.1517, 0.742], ["O", 0.365, 0.4932, 0.5495], ["O", 0.09, 0.677, 0.5043], ["O", 0.2016, 0.7383, 0.3953], ["O", 0.7824, 0.3354, 0.3748], ["O", 0.6418, 0.2334, 0.5515], ["Nb", 0.2303, 0.8058, 0.3189], ["Nb", 0.8226, 0.2779, 0.7412], ["Nb", 0.8351, 0.3531, 0.5119], ["O", 0.0942, 0.928, 0.7239], ["O", 0.8469, 0.394, 0.6728], ["O", 0.8449, 0.6964, 0.6582], ["O", 0.1339, 0.1678, 0.7231], ["O", 0.5164, 0.5005, 0.2514], ["O", 0.6139, 0.706, 0.5177], ["O", 0.7044, 0.8425, 0.6948], ["O", 0.1526, 0.4755, 0.6178], ["O", 0.0421, 0.766, 0.3222], ["O", 0.6371, 0.2487, 0.7356], ["O", 0.058, 0.997, 0.5276], ["Nb", 0.9728, 0.3655, 0.6275], ["O", 0.9714, 0.6435, 0.8497], ["O", 0.105, 0.1771, 0.6046], ["O", 0.7853, 0.1253, 0.7788], ["O", 0.894, 0.4519, 0.5781], ["Y", 0.6687, 0.3708, 0.6276], ["O", 0.6861, 0.3782, 0.2401], ["Nb", 0.3089, 0.8284, 0.6105], ["O", 0.6669, 0.0919, 0.6699], ["O", 0.1125, 0.7263, 0.6094], ["O", 0.2601, 0.0099, 0.3574], ["Nb", 0.6997, 0.5971, 0.5101], ["O", 0.7285, 0.1765, 0.471], ["O", 0.4031, 0.3975, 0.7788], ["O", 0.4765, 0.1944, 0.6445], ["O", 0.6661, 0.8638, 0.8747], ["Nb", 0.0804, 0.0339, 0.4458], ["Nb", 0.6891, 0.8626, 0.4464], ["O", 0.3469, 0.6952, 0.4828], ["O", 0.3824, 0.2098, 0.2276], ["O", 0.7604, 0.4541, 0.4791], ["O", 0.9277, 0.4251, 0.785], ["O", 0.0055, 0.9684, 0.3769], ["Nb", 0.5657, 0.0613, 0.5137], ["Nb", 0.3515, 0.75, 0.7495], ["O", 0.327, 0.5035, 0.3313], ["Nb", 0.0684, 0.6282, 0.7883], ["O", 0.9845, 0.294, 0.6982], ["Nb", 0.4243, 0.5779, 0.4822], ["O", 0.2353, 0.661, 0.2872], ["Y", 0.2098, 0.3828, 0.7479], ["O", 0.9137, 0.9509, 0.8045], ["O", 0.5782, 0.8329, 0.2962], ["O", 0.8176, 0.8068, 0.4416], ["O", 0.2614, 0.924, 0.2586], ["O", 0.8867, 0.7138, 0.5343], ["O", 0.3006, 0.9541, 0.662], ["O", 0.5026, 0.978, 0.5849], ["O", 0.4257, 0.9157, 0.3443], ["O", 0.772, 0.7507, 0.3176], ["Nb", 0.3504, 0.5269, 0.6292], ["O", 0.4325, 0.9852, 0.4556], ["Nb", 0.2464, 0.3408, 0.369], ["O", 0.6092, 0.4664, 0.7039], ["Nb", 0.4407, 0.0785, 0.376], ["Nb", 0.09, 0.077, 0.7914], ["O", 0.091, 0.0487, 0.255], ["O", 0.1325, 0.8958, 0.4622], ["O", 0.6377, 0.941, 0.509], ["O", 0.3207, 0.2597, 0.321], ["Nb", 0.0683, 0.8299, 0.5451], ["O", 0.1977, 0.0172, 0.8316], ["Nb", 0.5022, 0.0714, 0.6901], ["O", 0.5517, 0.6384, 0.6367], ["Nb", 0.3669, 0.0329, 0.8179], ["Nb", 0.9663, 0.0958, 0.5577], ["O", 0.9044, 0.2343, 0.5689], ["Y", 0.6127, 0.8717, 0.6181], ["Nb", 0.8092, 0.6311, 0.8163], ["O", 0.7383, 0.9935, 0.3947], ["O", 0.1967, 0.5636, 0.7849], ["O", 0.9727, 0.3788, 0.4678], ["O", 0.566, 0.5091, 0.4552], ["Y", 0.549, 0.627, 0.3264], ["O", 0.5416, 0.7165, 0.4128], ["Y", 0.8844, 0.2138, 0.4069], ["O", 0.4539, 0.9762, 0.7635], ["O", 0.5309, 0.2385, 0.4224], ["O", 0.6813, 0.4554, 0.8146], ["O", 0.6353, 0.496, 0.5702], ["Nb", 0.2474, 0.0833, 0.2774], ["O", 0.9271, 0.6635, 0.7516], ["O", 0.776, 0.7068, 0.8819], ["O", 0.9592, 0.1051, 0.4724], ["O", 0.4829, 0.2132, 0.8349], ["O", 0.3024, 0.4458, 0.4368], ["O", 0.4409, 0.8551, 0.6801], ["O", 0.4885, 0.7643, 0.7883], ["Nb", 0.2447, 0.7824, 0.4676], ["Nb", 0.0411, 0.7839, 0.6801], ["H", 0.2561, 0.5927, 0.3022], ["H", 0.5237, 0.8686, 0.314], ["H", 0.6711, 0.8995, 0.304], ["H", 0.7693, 0.4631, 0.2367], ["H", 0.5692, 0.8168, 0.8792], ["H", 0.6962, 0.7983, 0.883], ["H", 0.4831, 0.047, 0.9066], ["H", 0.8472, 0.7587, 0.9079]]}, "structure_after_r2scan": {"lattice_angstrom": [[11.424, 0.0, 0.0], [-5.712, 9.894, 0.0], [0.0, 0.0, 24.466]], "sites_fractional": [["W", 0.2074, 0.6982, 0.0623], ["Se", 0.8755, 0.3665, 0.9931], ["Se", 0.8752, 0.3658, 0.1298], ["W", 0.3749, 0.0317, 0.0614], ["Se", 0.0419, 0.699, 0.9933], ["Se", 0.0412, 0.699, 0.1306], ["W", 0.2079, 0.1991, 0.0611], ["Se", 0.8764, 0.8672, 0.9944], ["Se", 0.875, 0.8663, 0.1299], ["W", 0.3746, 0.5327, 0.0612], ["Se", 0.0414, 0.1995, 0.9928], ["Se", 0.0422, 0.1996, 0.13], ["W", 0.5418, 0.8659, 0.0619], ["Se", 0.2078, 0.5327, 0.9932], ["Se", 0.2084, 0.5316, 0.1302], ["W", 0.5409, 0.3655, 0.0613], ["Se", 0.2084, 0.0318, 0.9929], ["Se", 0.2084, 0.0325, 0.1291], ["W", 0.7081, 0.6995, 0.0614], ["Se", 0.3745, 0.3658, 0.9927], ["Se", 0.3739, 0.3662, 0.129], ["W", 0.8755, 0.034, 0.0617], ["Se", 0.5413, 0.6996, 0.9933], ["Se", 0.5414, 0.6989, 0.1299], ["W", 0.7089, 0.1996, 0.0614], ["Se", 0.3737, 0.8631, 0.9941], ["Se", 0.3749, 0.8656, 0.1304], ["W", 0.8754, 0.5328, 0.0616], ["Se", 0.5418, 0.1988, 0.9932], ["Se", 0.542, 0.1985, 0.1291], ["W", 0.0422, 0.8653, 0.0618], ["Se", 0.7082, 0.532, 0.9934], ["Se", 0.708, 0.5334, 0.1292], ["W", 0.0418, 0.3657, 0.0614], ["Se", 0.7082, 0.033, 0.9935], ["Se", 0.7086, 0.0332, 0.1301], ["Nb", 0.6597, 0.3941, 0.4051], ["O", 0.0757, 0.9104, 0.6163], ["O", 0.2168, 0.183, 0.4264], ["O", 0.3089, 0.3604, 0.6635], ["Nb", 0.5108, 0.3285, 0.7713], ["O", 0.3693, 0.7012, 0.596], ["Y", 0.7136, 0.9039, 0.7757], ["O", 0.5661, 0.4369, 0.3484], ["O", 0.7978, 0.5941, 0.4039], ["Nb", 0.6842, 0.6583, 0.6906], ["O", 0.5059, 0.1803, 0.3204], ["Y", 0.2304, 0.1189, 0.6594], ["O", 0.7091, 0.6913, 0.7683], ["O", 0.0534, 0.2633, 0.359], ["O", 0.2861, 0.8998, 0.5425], ["O", 0.3258, 0.5903, 0.6998], ["O", 0.2399, 0.7953, 0.8034], ["O", 0.118, 0.2266, 0.8214], ["O", 0.8217, 0.9519, 0.5867], ["O", 0.1371, 0.693, 0.7104], ["Nb", 0.8875, 0.7587, 0.3665], ["Nb", 0.5101, 0.3424, 0.2736], ["O", 0.4368, 0.9835, 0.8781], ["O", 0.3737, 0.1443, 0.7441], ["O", 0.3568, 0.4802, 0.5512], ["O", 0.0944, 0.6765, 0.5059], ["O", 0.2, 0.7304, 0.3967], ["O", 0.7613, 0.3262, 0.3806], ["O", 0.6215, 0.2214, 0.552], ["Nb", 0.2145, 0.7949, 0.3194], ["Nb", 0.8171, 0.2777, 0.7417], ["Nb", 0.8199, 0.3397, 0.5134], ["O", 0.095, 0.9264, 0.7229], ["O", 0.8548, 0.407, 0.6768], ["O", 0.8467, 0.6929, 0.6588], ["O", 0.1261, 0.1614, 0.7232], ["O", 0.5027, 0.4897, 0.2529], ["O", 0.6125, 0.6997, 0.5224], ["O", 0.6983, 0.834, 0.6892], ["O", 0.143, 0.4663, 0.6178], ["O", 0.0238, 0.7432, 0.3287], ["O", 0.6322, 0.2522, 0.7382], ["O", 0.0468, 0.9872, 0.5262], ["Nb", 0.9645, 0.3592, 0.6289], ["O", 0.9692, 0.6377, 0.8502], ["O", 0.1035, 0.1717, 0.6021], ["O", 0.7757, 0.1182, 0.7742], ["O", 0.8782, 0.4389, 0.5794], ["Y", 0.6662, 0.3614, 0.6327], ["O", 0.68, 0.38, 0.2464], ["Nb", 0.3106, 0.8241, 0.6116], ["O", 0.6734, 0.1297, 0.6662], ["O", 0.1144, 0.7244, 0.6089], ["O", 0.2452, 0.0, 0.3561], ["Nb", 0.7016, 0.592, 0.5144], ["O", 0.7173, 0.1605, 0.4749], ["O", 0.3954, 0.391, 0.7782], ["O", 0.4658, 0.1923, 0.6468], ["O", 0.6651, 0.8787, 0.8713], ["Nb", 0.071, 0.0241, 0.4447], ["Nb", 0.6787, 0.8528, 0.4481], ["O", 0.3503, 0.6863, 0.4828], ["O", 0.3769, 0.1995, 0.229], ["O", 0.7416, 0.44, 0.483], ["O", 0.9286, 0.4226, 0.7863], ["O", 0.9939, 0.9556, 0.3761], ["Nb", 0.5505, 0.0524, 0.5158], ["Nb", 0.3512, 0.7495, 0.7488], ["O", 0.314, 0.4945, 0.3328], ["Nb", 0.0672, 0.6259, 0.7888], ["O", 0.9746, 0.2846, 0.6978], ["Nb", 0.4185, 0.5564, 0.483], ["O", 0.2206, 0.6498, 0.289], ["Y", 0.2014, 0.3748, 0.7498], ["O", 0.9107, 0.9434, 0.8024], ["O", 0.5706, 0.8297, 0.2975], ["O", 0.8186, 0.8131, 0.4457], ["O", 0.2359, 0.9067, 0.2592], ["O", 0.8891, 0.7076, 0.5347], ["O", 0.3005, 0.9505, 0.6615], ["O", 0.506, 0.97, 0.5875], ["O", 0.4122, 0.9095, 0.3428], ["O", 0.7609, 0.7387, 0.3187], ["Nb", 0.3416, 0.5169, 0.6309], ["O", 0.4241, 0.9701, 0.4539], ["Nb", 0.2314, 0.3295, 0.3685], ["O", 0.6054, 0.4625, 0.7046], ["Nb", 0.4242, 0.067, 0.3774], ["Nb", 0.0874, 0.0694, 0.7911], ["O", 0.0779, 0.0431, 0.2534], ["O", 0.1327, 0.894, 0.4627], ["O", 0.6216, 0.9259, 0.5097], ["O", 0.303, 0.2478, 0.3201], ["Nb", 0.0722, 0.8289, 0.5437], ["O", 0.1939, 0.0082, 0.8318], ["Nb", 0.4999, 0.0716, 0.69], ["O", 0.5413, 0.6221, 0.6368], ["Nb", 0.3649, 0.0305, 0.8171], ["Nb", 0.9629, 0.0949, 0.5559], ["O", 0.8968, 0.2295, 0.5685], ["Y", 0.6051, 0.84, 0.6057], ["Nb", 0.8109, 0.6343, 0.8182], ["O", 0.7256, 0.984, 0.3968], ["O", 0.1968, 0.5637, 0.784], ["O", 0.9567, 0.3742, 0.4676], ["O", 0.5489, 0.492, 0.4634], ["Y", 0.5358, 0.621, 0.3249], ["O", 0.5395, 0.7003, 0.4141], ["Y", 0.8718, 0.2068, 0.4076], ["O", 0.4542, 0.974, 0.7625], ["O", 0.5091, 0.2232, 0.4284], ["O", 0.679, 0.4592, 0.8151], ["O", 0.6452, 0.5003, 0.5761], ["Nb", 0.2321, 0.0733, 0.2755], ["O", 0.9305, 0.6668, 0.7535], ["O", 0.7782, 0.7134, 0.8812], ["O", 0.9567, 0.1059, 0.4719], ["O", 0.4772, 0.2134, 0.8365], ["O", 0.2886, 0.4337, 0.4375], ["O", 0.445, 0.8551, 0.679], ["O", 0.4884, 0.758, 0.7848], ["Nb", 0.2507, 0.7731, 0.4677], ["Nb", 0.0418, 0.7815, 0.6793], ["H", 0.2391, 0.5801, 0.304], ["H", 0.5154, 0.8667, 0.3135], ["H", 0.6639, 0.897, 0.3043], ["H", 0.7477, 0.4628, 0.2294], ["H", 0.575, 0.8571, 0.8818], ["H", 0.6782, 0.8053, 0.8839], ["H", 0.5022, 0.0516, 0.9024], ["H", 0.8482, 0.7729, 0.9068]]}, "definitions": "The barrier for holes is the channel's valence edge less the insulator's, and that for electrons is the insulator's conduction edge less the channel's. By our own rule, the glass's valence edge passes over one filled level for every 20 anions, which in oxides usually puts it 0.2 to 0.7 eV under the highest, and with nitrogen can put it further. Its conduction edge passes over up to as many empty levels that are spread over fewer than ten atoms.", "run_times": ["r²SCAN and HSE06 on the channel in our DFT code, 2 runs (3 to 12 atoms): 24 to 45 s each on 16 vCPUs (AMD EPYC, Intel Xeon).", "melt, quench and vibrations of the glass with PET-MAD, 6 runs (99 atoms): 2,454 to 2,585 s each on 4 vCPUs (AMD EPYC).", "r²SCAN relaxation of the glass in our DFT code, 6 runs (99 atoms): 217 to 1,347 s each on 16 vCPUs (AMD EPYC, Intel Xeon).", "levels of the glass in our DFT code, once with HSE06 and twice with dielectric-dependent PBE0, 6 runs (99 atoms): 314 to 1,065 s each on 16 vCPUs (AMD EPYC, Intel Xeon).", "melt and quench of the film with PET-MAD, 16 runs (131 atoms): 2,088 to 4,476 s each on 4 vCPUs (AMD EPYC).", "relaxation of the sheet on the film with PET-MAD and D3, 16 runs (167 atoms): 264 to 765 s each on 4 vCPUs (AMD EPYC, Intel Xeon).", "r²SCAN+rVV10 relaxation of the stack in our DFT code, 16 runs (167 atoms): 78 to 166 s each on 16 vCPUs (AMD EPYC)."]}